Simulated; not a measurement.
{"formula": "AgBr3", "space_group": "R-3m", "property": "spin–orbit splittings at the band edges", "method": {"name": "r²SCAN with spin–orbit coupling", "program": "dft", "known_error": "In our tests on 11 semiconductors with no atom heavier than tellurium, r²SCAN's split-off energies were typically 5% under the measured ones (in Carrier and Wei, arXiv:cond-mat/0403409), while its gaps are usually too narrow, and its spin splittings have had only one test against measurement (Sakano et al., arXiv:1205.3005)."}, "notes": ["The bands, and so the gap, were made self-consistent with spin–orbit coupling, with no atom moved.", "The crystal has an inversion, which with time reversal keeps every level twofold, so no band's spins are split.", "Coordinates of k are in the reciprocal axes of the conventional cell."], "caution": "Some of these results are doubtful; see the notes after them.", "structure": {"cell": {"a": 4.139, "c": 24.387}, "sites": [["Ag", "3a", 0, 0, 0], ["Br", "3b", 0, 0, 0.5], ["Br", "6c", 0, 0, 0.3948]], "relaxed_in": "r²SCAN+rVV10", "starting_structure": "a calculated one from the Open Quantum Materials Database"}, "values": {"r²SCAN_gap_without_the_coupling_eV": 0.35, "r²SCAN_gap_with_the_coupling_eV": 0.24, "valence_top_at": "zone-boundary point k = (0, 0, 1.5)", "conduction_bottom_at": "zone-boundary point k = (0, 0, 1.5)", "valence_spin_splitting_meV": 0, "valence_spin_splitting_coefficient_α_eV_Å": 0, "conduction_spin_splitting_meV": 0, "conduction_spin_splitting_coefficient_α_eV_Å": 0}, "ground_state": {"method": "r²SCAN+rVV10", "program": "dft", "energy_above_hull_meV_per_atom": 42, "magnetic_order": "none"}, "notes_on_the_results": {"notes": ["In so narrow a gap the coupling may have inverted the bands, which this calculation doesn't check.", "Without the coupling, neither edge is a threefold level that lies clear of the other bands, so no split-off energy is given.", "The remaining notes are on the crystal's structure and ground state.", "Learned potentials relaxed some other structures of this formula and put them higher, and DFT didn't calculate them, so one may still be lower.", "In r²SCAN+rVV10, a gap as narrow as this crystal's is often half the real one, or less."]}, "run_times": {"this_property": ["r²SCAN single point, 2 runs (4 atoms): 8 s (100 k-points) and 8 s (392 k-points) on 4 vCPUs.", "r²SCAN single point with band energies, 3 runs (4 atoms, 242 k-points): from 6 s (bands at 24 k-points) to 13 s (bands at 150 k-points) on 4 vCPUs (Intel Xeon), summing to 26 s.", "r²SCAN+SOC single point with band energies (4 atoms, 196 k-points, with a search for the band edges over many further k-points): 4 s on 16 vCPUs (AMD EPYC).", "Together these used 3.9 vCPU-minutes."]}}